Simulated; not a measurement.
{"formula": "SnCl2", "space_group": "Pnma", "property": "an insulator's gap by GW with its levels iterated, and r²SCAN's screening held", "method": {"name": "evGW₀, starting from the crystal as relaxed in r²SCAN+rVV10", "program": "VASP 6.6.1; our DFT code", "as_run": ["evGW₀, by VASP on top of our DFT code's G₀W₀, on the structure that r²SCAN+rVV10 relaxed in our DFT code, without spin–orbit coupling or phonons. The levels in G are iterated, while the orbitals and the screening stay r²SCAN's."], "by_quantity": ["band gap, least direct gap: evGW₀"], "in_general": "The quasiparticle levels are put back into the Green's function until they reproduce themselves, while the orbitals and the screening stay r²SCAN's. That suits s and p semiconductors, and fails where r²SCAN's bands are poor. Spin–orbit coupling and phonons are left out. On nine simple solids it missed measured gaps, with phonons' effect removed, by 0.1 eV on average and 0.4 at worst. Our DFT code calculates the first step and VASP the further cycles. Our own scripts extrapolate the first step in plane waves and k-points, add the cycles' change, and interpolate onto denser bands."}, "notes": ["evGW₀, by VASP on top of our DFT code's G₀W₀, on the structure that r²SCAN+rVV10 relaxed in our DFT code, without spin–orbit coupling or phonons. The levels in G are iterated, while the orbitals and the screening stay r²SCAN's.", "Spin–orbit coupling on Sn can narrow the gap by tenths of an eV or more where its p or d states form a band edge, above all a degenerate one."], "structure": {"cell": {"a": 7.828, "b": 4.315, "c": 9.305}, "sites": [["Sn", "4c", 0.2306, 0.25, 0.0708], ["Cl", "4c", 0.0226, 0.25, 0.848], ["Cl", "4c", 0.143, 0.25, 0.4222]], "relaxed_in": "r²SCAN+rVV10", "starting_structure": "a measured one from the Crystallography Open Database"}, "values": {"band_gap_by_evGW₀_in_eV": 4.97, "least_direct_gap_by_evGW₀_in_eV": 5.2}, "notes_on_the_results": {"notes": ["Band gap by evGW₀: 4.97 eV, indirect, from a point near k = (0, 0.31, 0) to the zone-boundary point k = (0.5, 0, 0.5). The least direct gap is 5.20 eV, at a point near k = (0.43, 0, 0.22). Here k is in the reciprocal axes of the conventional cell.", "Between the two edge states r²SCAN gives a gap of 3.41 eV, one step of GW from it gives 4.79 and evGW₀ gives 4.97.", "One step keeps only the share Z of the correction, 0.78 at the top and 0.81 at the bottom, and iterating the levels restores part of the rest.", "Convergence: the first step is our DFT code's, extrapolated in its k-mesh and basis, with a remainder that is fitted to higher cutoffs in small cells. What the cycles add to it is VASP's, on 6 k-points with the screening cut off at 100 eV. The numerical error is about ±0.09 eV, its largest part from the first step's extrapolations."], "on_the_method": {"caveats": ["The numerical error is about ±0.09 eV, its largest part from the first step's extrapolations."], "uncertainty_of_the_calculation": {"band gap": "0.09 eV"}}}, "run_times": {"this_calculation": ["Our DFT code, G₀W₀@r²SCAN quasiparticle energies with their ground state, 4 runs (12 atoms): from 63 s (2 k-points, 770 bands, 100 eV screening cutoff) to 9.5 min (2 k-points, 1,585 bands, 165 eV screening cutoff) on 4 vCPUs, summing to 17 min.", "Our DFT code, G₀W₀@r²SCAN quasiparticle energies with their ground state, 2 runs (12 atoms): 7.0 min (20 k-points, 770 bands, 100 eV screening cutoff) and 14 min (2 k-points, 3,064 bands, 260 eV screening cutoff) on 16 vCPUs (Intel Xeon).", "Our DFT code, r²SCAN+rVV10 single point with band energies, 2 runs (12 atoms, 36 k-points): 12 s (bands at 2 k-points) and 15 s (bands at 8 k-points) on 4 vCPUs."]}}